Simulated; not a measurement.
{"formula": "HgZnSe2", "space_group": "Pmn2_1", "property": "band gap's change with temperature", "method": {"name": "the non-adiabatic theory of Allen, Heine and Cardona, with r²SCAN's electrons and harmonic phonons from displaced atoms in a supercell", "program": "VASP 6.6.1, with our DFT code for the Born charges and the electronic permittivity; UPET 0.3.1 for the learned potentials; phonopy 4.13.0 to test the phonons; and our own scripts for the force constants, the longest polar waves and Fröhlich's estimate", "known_error": "In our tests on tetrahedral group IV, III–V and II–VI semiconductors, 12 slopes near 300 K were typically 12% off measurement, mostly too gentle, and 15 zero-point shifts 40% off (most against the values in Miglio et al., arXiv:2011.12765), mostly too large in size, but other crystals may err far more: in LiH the method missed nearly all of the gap's measured fall from 0 to 300 K."}, "notes": ["Each shift, and each change of the cell, is from the static crystal, whose atoms are at rest. A band edge's shift is positive upward in energy. The edges' wave vectors are the ground state's, and a real or warm crystal may order its valleys otherwise. Excitons, spin–orbit coupling and the phonons' anharmonicity are left out.", "The phonons were calculated in one supercell, of 96 atoms and with one wave vector for its electrons, and interpolated to a mesh of 22×12×16, with a correction for longer polar waves.", "The interpolation has the atoms' dipoles but not their quadrupoles, which overstates the piezoelectric coupling to sound, and can steepen the gap's fall by a few hundredths of a meV/K.", "With Hg, spin–orbit coupling can change an edge and its shift.", "The vibrations are calculated without rVV10, in the cell that was relaxed with it.", "The real gap of some compounds of Hg widens with warming. If this is such a crystal, even the slope's sign may be wrong. After our tests, and with our DFT code, this method gave PbTe +0.03 meV/K in all and −0.08 at a fixed lattice, against a measured +0.3 to +0.5 (quoted in arXiv:1809.02643).", "Fröhlich's binding, αħω, is what the field of the polar phonons alone would give a carrier at its band edge, and is only for comparison. Its mass is the square of the mean of √m over directions and over the edge's bands, a polar phonon's energy from the edge."], "caution": "Some of these results are doubtful; see the notes after them.", "structure": {"cell": {"a": 4.133, "b": 8.349, "c": 5.893}, "sites": [["Hg", "2a", 0, 0.1431, 0], ["Zn", "2a", 0, 0.6184, 0.0017], ["Se", "2a", 0, 0.3952, 0.7301], ["Se", "2a", 0, 0.864, 0.7813]], "relaxed_in": "r²SCAN+rVV10", "starting_structure": "a calculated one from the Alexandria database"}, "values": {"slope_at_300_K_meV_per_K": null, "zero_point_shift_meV": null, "shift_at_300_K_meV": null, "change_from_0_to_300_K_meV": null, "band_gap_at_300_K_in_r²SCAN+rVV10_eV": null, "by_vibrations_at_a_fixed_lattice": {"slope_at_300_K_meV_per_K": 0.22, "zero_point_shift_meV": -30, "shift_at_300_K_meV": 40}, "valence_edge_at_a_fixed_lattice": {"at": "Γ", "slope_at_300_K_meV_per_K": 0.01, "zero_point_shift_meV": 23, "shift_at_300_K_meV": 17}, "conduction_edge_at_a_fixed_lattice": {"at": "Γ", "slope_at_300_K_meV_per_K": 0.22, "zero_point_shift_meV": -8, "shift_at_300_K_meV": 57}, "frohlich_coupling": {"hole": 0.79, "electron": 0.29}, "frohlich_binding_meV": {"hole": 15, "electron": 5}, "frohlich_mass_m_e": {"hole": 0.39, "electron": 0.048}, "mean_electronic_permittivity": 9.1, "mean_static_permittivity": 15.5, "mean_polar_phonon_meV": 18, "mean_phonon_meV": 16, "rms_displacement_along_one_axis_pm": {"Zn": {"0 K": 5.0, "300 K": 13.0}, "Se": {"0 K": 4.5, "300 K": 12.9}, "Hg": {"0 K": 4.9, "300 K": 19.4}}}, "ground_state": {"method": "r²SCAN+rVV10", "program": "our DFT code", "energy_above_hull_meV_per_atom": 24, "band_gap_eV": 0.34, "band_gap_with_spin_orbit_eV": 0.28, "magnetic_order": "none"}, "notes_on_the_results": {"notes": ["The thermal expansion is left out, since in the learned potential PET-OMAD, which relaxes the structure in place of DFT, some modes change so steeply with strain that the approximation fails by 300 K, as it does near a soft mode or in a very anharmonic crystal.", "Taken at face value it gives a mean linear coefficient of 4.3 × 10⁻⁶/K.", "Without the expansion there are no totals, and the values at a fixed lattice aren't those of a real crystal.", "Halving that mesh moves the shifts at 0 and 300 K by 15 and 8 meV, and the slope by 0.03 meV/K.", "The gap is narrower than any on which the supercell's one wave vector has been tested, so that may screen the vibrations wrongly.", "Hg moves so far that anharmonicity, which is left out, probably matters at 300 K.", "In a first supercell, of 64 atoms, a phonon branch came out imaginary or nearly so between the calculated wave vectors, so the run was repeated in one of 96 atoms, whose result this is.", "In VASP's runs for the vibrations, the gap between the wave vectors of the ground state's edges is 0.37 eV before any shift.", "The remaining notes are on the crystal's structure and ground state.", "Another structure of this formula, one from Alexandria in space group I-42d, lies 7 meV per atom below the crystal.", "In r²SCAN+rVV10, a gap as narrow as this crystal's is often half the real one, or less."]}, "run_times": {"this_property": ["Our DFT code, r²SCAN single point (8 atoms, 210 k-points): 20 s on 4 vCPUs (AMD EPYC).", "Our DFT code, r²SCAN DFPT permittivity and Born charges with their ground state (8 atoms, 210 k-points, further k-points of its own for the field's response): 68 s on 16 vCPUs (AMD EPYC).", "The learned potential PET-OMAD, relaxation, and quasi-harmonic phonons in supercells (8-atom unit cell): 86 s on 4 vCPUs (AMD EPYC)."]}}